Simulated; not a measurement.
{"formula": "Ba3Sn4P6", "space_group": "P2_1/m", "property": "band gap under pressure", "method": {"name": "r²SCAN+rVV10, from cells of slightly less and more volume with the shape and atoms relaxed, at 0 K", "program": "dft", "known_error": "In our tests of r²SCAN on nine mostly stiff crystals without moments, the gap's dE/d ln V was on average 1.0 eV from the measured one and its dE/dP 7 meV per GPa, though a soft crystal's error per GPa can be many times that."}, "notes": ["The slopes leave out spin–orbit coupling, which can change them."], "caution": "Some of these results are doubtful; see the notes after them.", "values": {"gap_slope_with_pressure_meV_per_GPa": -42.2, "gap_slope_with_log_volume_eV": 1.75, "least_direct_gap_slope_with_log_volume_eV": 1.75, "hydrostatic_bulk_modulus_GPa": 41.5}, "structure": {"cell": {"a": 8.088, "b": 7.69, "c": 12.214, "beta": 99.76}, "sites": [["Ba", "2e", -0.0014, 0.25, 0.4756], ["Ba", "2e", 0.0935, 0.25, 0.8611], ["Ba", "2e", 0.5845, 0.25, 0.849], ["Sn", "2e", 0.1618, 0.25, 0.186], ["Sn", "2e", 0.6833, 0.25, 0.1882], ["Sn", "4f", 0.4739, 0.0655, 0.3947], ["P", "2e", 0.3945, 0.25, 0.069], ["P", "2e", 0.8865, 0.25, 0.0551], ["P", "4f", 0.1822, 0.5183, 0.3087], ["P", "4f", 0.2754, 0.0176, 0.6885]], "relaxed_in": "r²SCAN+rVV10", "starting_structure": "a guess, made by putting other elements into another crystal's structure, and relaxing or resizing it with learned potentials"}, "ground_state": {"method": "r²SCAN+rVV10", "program": "dft", "energy_above_hull_meV_per_atom": 28, "band_gap_eV": 0.89, "band_gap_with_spin_orbit_eV": 0.89, "magnetic_order": "none"}, "notes_on_the_results": {"notes": ["With 2% less and more volume (steps of 0.02 in ln V), and the shape and atoms relaxed, the pressure changes by +0.87 and −0.79 GPa, which is a bulk modulus of 41.5 GPa. Each 1% of volume changes a by 0.25%, b by 0.54% and c by 0.22%, and the angles too.", "The r²SCAN+rVV10 gap changes by −37 meV when squeezed and by +33 meV when stretched, so dE/d ln V is 1.75 eV and dE/dP is −42.2 meV per GPa.", "The gap stays direct, so the least direct gap has nearly the same slope.", "Its elastic constants didn't settle whether the structure is mechanically stable, and these results are for it with its symmetry kept.", "The remaining notes are on the crystal's structure and ground state.", "At its size, the gap in r²SCAN+rVV10 is typically 20 to 40% too narrow, by our tests, and can be under half the real one."]}, "run_times": {"this_property": ["r²SCAN+rVV10 relaxation in a fixed cell, 7 runs (26 atoms, 60 k-points): from 30 s (3 steps) to 99 s (5 steps) on 16 vCPUs (Intel Xeon), summing to 7.4 min.", "r²SCAN+rVV10 single point with band energies, 3 runs (26 atoms): from 19 s (12 k-points, bands at 22 k-points) to 23 s (36 k-points, bands at 23 k-points) on 16 vCPUs (Intel Xeon), summing to 64 s.", "Together these used 2.3 vCPU-hours."]}}